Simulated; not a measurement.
{"step": "MoCl* + H* → Mo* + HCl*", "face": "Mo₅Si₃(110)", "about": "Part of a network of reactions for the thermal atomic layer deposition of Mo5Si3 on itself. The slab was cut from the crystal at rev-vdW-DF2's lattice (a = 9.661, c = 4.905 Å), and is 6.8 Å thick, with its lowest 39% of atoms held and Si outermost. In rev-vdW-DF2 it had the lowest surface energy of 18 endings of 3 low-index faces that aren't polar, each in its smallest cell, at chemical potentials midway between those of the film's equilibria with its two neighbouring solids. In rev-vdW-DF2's tests of this slab with Cl, CO and an adatom, a finer k-mesh than the energies' moved an energy of adsorption by up to 0.01 eV (0.7%), a wider cell (where the site was the same) by 0.010 eV (0.5%), and more held layers by 0.11 eV (5.8%), where the percentages are of those energies' mean size.", "method": "Plane-wave PAW DFT in our DFT code. rev-vdW-DF2 made the structures and vibrations, from starts that learned potentials proposed, and r²SCAN+rVV10, optB88-vdW and RPBE are single points on those structures. optB88-vdW is close kin to rev-vdW-DF2, so their agreement shows little, and RPBE has no dispersion, so it binds large fragments too weakly. A star marks what is adsorbed. Each fragment is alone in its cell on a clean face, where a film that grows is crowded and rough. Energies are electronic, with no zero-point energy unless they say so. The slab is Mo30Si24, with its lowest 21 atoms held, in a cell of 1.01 nm² by 22.5 Å, with a dipole correction. Its k-mesh is 2×2 shifted for structures and 3×3 for energies, which are extrapolated from a Gaussian smearing of 0.2 eV. Each energy had a search for lower electronic states. rev-vdW-DF2's also tested for a magnet, and the other methods have spin only where it found one. Wavenumbers are with the slab held still, so by the reduced mass the stretch of a bond to one of its atoms is too low, by up to about half where that atom is much the lighter. Reactants and products are each at their lowest found, and apart, from runs that aren't among those timed here. Atoms count as bonded within 1.22 times the sum of their covalent radii plus 0.1 Å, and hollows of different stacking aren't told apart.", "search": "The learned potential PET-MAD began 18 scans and 40 guesses with the bonds half made, and refined the lowest, which it also tried at 24 other places. Another learned potential climbed from 32 copies of the lowest tops. DFT tried 4 of the lowest paths, and a lower one may exist. Moves between sites and conformers are taken to be faster than the step. One calculator jumped between all these structures, which is the likely cause of any warning on its trajectory's energy.", "known_errors": ["Against 15 barriers of small molecules on Ru, Rh, Ir and NiAl, derived from measurements (three are those of functionals that match molecular beams, one of them RPBE), the mean absolute error was 0.41 eV (46% of the mean size) in rev-vdW-DF2, 0.50 (55%) in r²SCAN+rVV10, 0.35 (39%) in optB88-vdW and 0.16 (18%) in RPBE. On average rev-vdW-DF2 put the 7 from the gas 0.56 eV (77%) too low, the 5 splittings on the surface 0.29 eV (31%) too low and the 3 recombinations 0.28 eV (22%) too high. In rev-vdW-DF2, 29 differences between them of over 0.2 eV (0.87 on average) were 58% off, and 86% had the right sign. So rev-vdW-DF2 missed our pass mark (0.2 eV and 25%, with differences under 50% off and 85% right in sign). RPBE met it. Trends between faces are barely tested. No measured case had a halogen, a precursor or a large ligand, or was on Mo or a silicide.", "In all 26 whole reactions that were checked against tabulated enthalpies (of metal halides, carbonyls and RuO₄), all four methods put the way from the gaseous precursor to the film too far uphill, by a mean 1.6 to 1.9 eV a molecule (47% to 57% of the mean size). Their spread doesn't show this error, and how it's shared among the steps is unknown.", "A random 162 steps were searched again on PET-MAD alone, about three times as hard and from another seed. In rev-vdW-DF2 its top was over 0.1 eV lower (about 14% of a typical barrier) in 24, and that much higher in 11. Only 10 of the lower ones were converged saddles that lead to the products, and those were at most 0.5 eV lower.", "As a test of the program alone, VASP made r²SCAN+rVV10 single points on the same structures for 1099 steps of smaller fragments without spin. Its barriers differed from our DFT code's by a mean 0.004 eV (0.6% of their mean size), and by at most 0.03."], "outcome": "The top is a saddle that was converged on DFT's forces, with a negative curvature along its mode. DFT relaxations from its two sides gave the structures before and after it. Those could stop at 0.05 eV/Å, so either may be a shelf and no true minimum. The saddle's mode hardly changes the reacting Mo–Cl or Cl–H distance, so it's mainly another motion, such as a turn, a slide or an approach to the slab.", "top_above_the_reactants_eV": {"rev-vdW-DF2": 2.51, "r²SCAN+rVV10": 2.67, "optB88-vdW": 2.53, "RPBE": 2.39, "range": "0.28 eV, 11% of their mean size (0.16 eV without RPBE)"}, "reaction_energy_eV": {"rev-vdW-DF2": 2.5, "r²SCAN+rVV10": 2.68, "optB88-vdW": 2.52, "RPBE": 2.39, "range": "0.29 eV, 11% of their mean size (0.18 eV without RPBE)", "signs": "agree"}, "rates": {"about": "By transition-state theory, at kT/h over the highest in free energy of the top and the two sides, with no tunnelling, diffusion or count of equivalent paths. Where two fragments meet, a constant is per site, and is to be multiplied by both coverages. The adsorbate's atoms vibrate harmonically on a rigid slab, with imaginary modes and those under 50 cm⁻¹ raised to that, which understates the entropy of what is loosely bound.", "°C": [200, 300, 400], "forward": {"rev-vdW-DF2_zero_point_change_to_the_top_eV": -0.03, "rev-vdW-DF2_prefactor_over_the_top_at_300_°C_per_s": "8.8e+13", "log10_rate_constant_per_s": {"rev-vdW-DF2": [-12.6, -7.9, -4.6], "r²SCAN+rVV10": [-14.3, -9.3, -5.7], "optB88-vdW": [-12.8, -8.1, -4.7], "RPBE": [-11.3, -6.8, -3.7], "range": [3.0, 2.5, 2.0], "range_without_RPBE": [1.7, 1.4, 1.1]}}, "backward": {"rev-vdW-DF2_zero_point_change_to_the_top_eV": -0.01, "rev-vdW-DF2_prefactor_over_the_top_at_300_°C_per_s": "6.5e+12", "log10_rate_constant_per_s": {"rev-vdW-DF2": [12.7, 12.8, 12.8], "r²SCAN+rVV10": [12.9, 12.9, 12.9], "optB88-vdW": [12.7, 12.8, 12.8], "RPBE": [12.9, 12.9, 12.9], "range": [0.2, 0.1, 0.1], "range_without_RPBE": [0.2, 0.1, 0.1]}}}, "in_rev-vdW-DF2": {"apart": {"MoCl*": "Mo to 3 Mo and 3 Si", "H*": "H to 2 Mo", "Mo*": "Mo to 3 Mo and 3 Si", "HCl*": "no bond to the slab"}, "along_the_path": {"before": {"eV_against_the_top_on_the_structures_mesh": -2.59, "parting_Mo1–Cl2_Å": 2.26, "forming_Cl2–H3_Å": 3.59, "bonded": "Mo to 3 Mo and 3 Si; H to 2 Mo"}, "top": {"eV_against_the_top_on_the_structures_mesh": 0.0, "parting_Mo1–Cl2_Å": 5.5, "forming_Cl2–H3_Å": 1.31, "bonded": "Mo to 3 Mo and 3 Si"}, "after": {"eV_against_the_top_on_the_structures_mesh": -0.05, "parting_Mo1–Cl2_Å": 5.71, "forming_Cl2–H3_Å": 1.32, "bonded": "Mo to 3 Mo and 3 Si"}}, "at_the_top": {"bonds_to_the_slab_Å": {"Mo1–Si(s)": [2.36, 2.41, 2.41], "Mo1–Mo(s)": [2.85, 2.96, 3.0]}, "own_bonds_Å": {"Cl2–H3": 1.31}, "bader_charge_e": -0.02, "bader_charges_e": {"Mo1": 0.04, "Cl2": -0.32, "H3": 0.26}, "work_function_eV": {"clean": 4.92, "with_it": 4.82}, "d_band_centre_of_the_bonded_atoms_when_clean_eV": -0.35, "largest_move_of_a_slab_atom_Å": 0.15, "wavenumbers_cm-1": "154i 25 27 57 113 182 206 234 2623", "structure_Å": "Mo1 0.00 0.00 0.69; Cl2 4.80 1.52 2.90; H3 5.08 1.86 1.67; Mo(s) 0.61 0.63 -2.02; Si(s) -1.10 -1.23 -1.00; Mo(s) -1.94 1.49 -0.98; Mo(s) 1.66 -1.85 -0.99; Si(s) 2.26 0.58 0.09; Si(s) 0.45 2.29 0.09"}}, "run_times": ["a search for a fragment's poses with the learned potential PET-MAD (56 atoms): 201 s on 16 vCPUs (Intel Xeon).", "a search for a step's saddles with the learned potential PET-MAD (57 atoms): 1,891 s on 16 vCPUs (AMD EPYC).", "rev-vdW-DF2 search for a saddle and its ends in our DFT code, with the learned potential PET-MAD choosing the steps, 2 runs (57 atoms): 507 to 3,537 s each on 16 vCPUs (AMD EPYC, Intel Xeon).", "rev-vdW-DF2 relaxation of a slab in our DFT code (54 atoms): 20 s on 16 vCPUs (AMD EPYC).", "rev-vdW-DF2 single point on a slab in our DFT code, with a search for lower electronic states, 3 runs (54 to 57 atoms): 14 to 307 s each on 16 vCPUs (AMD EPYC, Intel Xeon).", "r²SCAN+rVV10 single point on a slab in our DFT code, with a search for lower electronic states, 2 runs (54 to 57 atoms): 105 to 145 s each on 16 vCPUs (Intel Xeon).", "optB88-vdW single point on a slab in our DFT code, with a search for lower electronic states, 2 runs (54 to 57 atoms): 19 to 31 s each on 16 vCPUs (AMD EPYC).", "RPBE single point on a slab in our DFT code, with a search for lower electronic states, 2 runs (54 to 57 atoms): 16 to 37 s each on 16 vCPUs (AMD EPYC, Intel Xeon).", "searches for saddles and their ends with a learned potential, and not DFT (57 atoms): 25 s on one shared H100.", "rev-vdW-DF2 force constants of an adsorbate by finite differences in our DFT code (57 atoms): 302 s on 16 vCPUs (Intel Xeon)."]}